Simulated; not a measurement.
{"formula": "La6SnBi5", "space_group": "C2/m", "property": "electric field gradients and quadrupole couplings", "method": {"name": "r²SCAN+rVV10", "program": "dft", "known_error": "In our tests on 74 crystals, 83 quadrupole couplings of various elements lay typically 10% from the measured ones, and within 25% four times in five, though small ones can be far off."}, "notes": ["Spin–orbit coupling is left out, which can move the gradients at and beside Sn and Bi. In our tests it moved some heavy elements' by next to nothing, and Bi's in Bi₂Se₃ by over half."], "caution": "Some of these results are doubtful; see the notes after them.", "values": {"sites": null}, "structure": {"cell": {"a": 8.103, "b": 14.036, "c": 8.091, "beta": 109.54}, "sites": [["La", "4i", 0.2485, 0, 0.7509], ["La", "8j", 0.2484, 0.1659, 0.2478], ["Sn", "2a", 0, 0, 0], ["Bi", "2d", 0, 0.5, 0.5], ["Bi", "4g", 0, 0.3337, 0], ["Bi", "4h", 0, 0.1681, 0.5]], "relaxed_in": "r²SCAN+rVV10", "starting_structure": "a calculated one from the Alexandria database"}, "ground_state": {"method": "r²SCAN+rVV10", "program": "dft", "energy_above_hull_meV_per_atom": 50, "magnetic_order": "none"}, "notes_on_the_results": {"notes": ["The gradients are for atoms at rest. Vzz is the tensor's principal value of largest size, in 10²¹ V/m², and η its asymmetry. C_Q is the size of eQVzz/h, for ²⁰⁹Bi, which has spin 9/2 and Q = −422 mb (arXiv:2503.19488). A site's number counts its element's sites in the structure's order. None is given as a value, since a gradient at Bi didn't settle.", "At Bi1, Vzz = ±3.95 and η = 0.99, so ²⁰⁹Bi has C_Q = 40.3 MHz and its highest NQR line at 6.16 MHz. A coarser mesh of k-points changes it by 6%.", "The gradient at Bi2 didn't settle, since its Vzz of about −0.94 changes by 0.32 on a coarser mesh of k-points.", "At Bi3, Vzz = −2.35 at 20° to its shortest bond (to La) and η = 0.28, so ²⁰⁹Bi has C_Q = 23.9 MHz and its highest NQR line at 3.96 MHz. A coarser mesh of k-points changes it by 13%.", "By Löwdin's projections, Bi1's p orbital along the axis of Vzz holds 1.27 electrons, and the two across it 1.28 each on average; Bi3's p orbital along the axis of Vzz holds 1.28 electrons, and the two across it 1.27 each on average. These counts move charge from anions to cations, so they compare only between sites with like neighbours, and to about 0.03 electron. In our tests an imbalance of under 0.2 electron followed the gradient poorly.", "Vzz at other sites: La1 −0.36, La2 −0.48, Sn +1.46. Vzz at Sn is unsure, since it changes much with the k-points.", "At another element's site that isn't called unsure, a coarser mesh of k-points may change the gradient by up to a quarter, or by 0.04 × 10²¹ V/m² where it is small.", "The remaining notes are on the crystal's structure and ground state.", "Spin–orbit coupling takes the ground state's density of states at the Fermi level from 0.49 to 0.33 per eV per atom."]}, "run_times": {"this_property": ["r²SCAN+rVV10 single point with electric field gradients, 2 runs (12 atoms, 800 eV cutoff): 53 s (6×6×6 k-mesh) and 1.8 min (8×8×8 k-mesh) on 16 vCPUs (AMD EPYC).", "r²SCAN+rVV10 single point (12 atoms, 6×6×6 k-mesh): 32 s on 16 vCPUs (AMD EPYC).", "Together these used 51 vCPU-minutes."]}}